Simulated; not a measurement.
{"formula": "Ta3V3Rh2", "space_group": "R32", "property": "Bader charges", "method": {"name": "r²SCAN, with Bader's analysis of the density", "program": "our DFT code", "known_error": "In our tests on over 100 crystals, our DFT code's and VASP's mean charges of an element differed by 0.01 e in the median, and by about 0.3 e at most, in perchlorates, where our DFT code's match a calculation with all the electrons."}, "notes": ["A Bader charge is not an oxidation state: in a salt it's usually smaller, and in an alloy it also counts how the atoms share the space.", "Our own script averages the atoms' charges, and gives any maximum of the density on a bond between two like atoms of a non-metal or metalloid to those atoms.", "Electrons between the atoms, as in an electride, count as an atom's unless the density has a maximum there.", "The values leave out spin–orbit coupling."], "structure": {"cell": {"a": 6.997, "c": 8.612}, "sites": [["Ta", "9d", 0.2533, 0, 0], ["V", "9e", 0.7534, 0, 0.5], ["Rh", "6c", 0, 0, 0.2515]], "relaxed_in": "r²SCAN", "starting_structure": "a calculated one from the Open Quantum Materials Database"}, "values": {"mean_charges_e": {"Ta": 0.55, "V": 0.73, "Rh": -1.92}, "mean_basin_volumes_Å3": {"Ta": 15.7, "V": 11.1, "Rh": 20.7}}, "ground_state": {"method": "r²SCAN", "program": "our DFT code", "energy_above_hull_meV_per_atom": 26, "magnetic_order": "none"}, "run_times": {"this_property": ["Our DFT code, r²SCAN single point with Bader charges (8 atoms, 686 k-points): 61 s on 4 vCPUs (AMD EPYC)."]}}